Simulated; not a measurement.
{"formula": "Rb3LiCo2F9", "space_group": "P-1", "property": "magnetic ground state among collinear orders", "method": {"name": "r²SCAN+U (U = 2.3 eV on Co)", "program": "dft", "known_error": "On oxides and halides with a U in our tests, it told rightly whether a magnet has a net moment or is an antiferromagnet in 158 of 184, missed measured ordered moments by 0.3 μB on average, and gave an order to 10 of 11 that really have none. Its competing phases and elements may have used any of our builds. Put on one zero, their energies agreed within 0.13 meV per atom in nine of ten, but about one magnetic run in fifty ended in another state."}, "notes": ["The moments are spins alone, and a site's is that within a sphere whose radius is about 0.4 of its atom's shortest bond.", "A label such as F3 counts that element's sites, in the structure's order.", "The crystal's structure is within 0.1 Å of space group C2/m.", "In our tests on five chlorides and bromides, the gap in r²SCAN with a U was up to 1.5 eV too narrow. We have tested no fluoride, whose gap may be several eV too narrow.", "With a U, an order of the d orbitals can distort a crystal far more than it really does."], "caution": "Some of these results are doubtful; see the notes after them.", "structure": {"cell": {"a": 5.778, "b": 5.78, "c": 7.076, "alpha": 89.41, "beta": 89.84, "gamma": 60.16}, "sites": [["Rb", "1a", 0, 0, 0], ["Rb", "2i", 0.3335, 0.3317, 0.6559], ["Li", "1b", 0, 0, 0.5], ["Co", "2i", 0.3337, 0.3346, 0.1684], ["F", "1c", 0, 0.5, 0], ["F", "1d", 0.5, 0, 0], ["F", "1e", 0.5, 0.5, 0], ["F", "2i", 0.1721, 0.1736, 0.3209], ["F", "2i", 0.1723, 0.6574, 0.3225], ["F", "2i", 0.3438, 0.8269, 0.6786]], "relaxed_in": "r²SCAN+U (U = 2.3 eV on Co)", "starting_structure": "a calculated one from the Alexandria database"}, "values": {"magnetic_order": "antiferromagnetic", "kind_of_order_is_decided_in_this_method": true, "net_moment_μB_per_formula_unit": 0.0, "site_moments_μB": {"Co": [2.89, -2.89], "F3": [0.1, -0.1], "F5": [0.07, -0.07], "F4": [0.09, -0.09], "F6": [0.08, -0.08]}, "list_of_orders": [{"order": "the ground state's order (spins opposed in half of the Co–Co pairs at 4.09 Å, all at 4.15 Å, none at 5.74 Å and 5/8 at 5.78 Å)", "energy_meV_per_magnetic_atom": -11.7}, {"order": "spins opposed in half of the Co–Co pairs at 4.09 Å, all at 4.15 Å, all at 5.74 Å and 5/8 at 5.78 Å", "energy_meV_per_magnetic_atom": -10.3}, {"order": "spins opposed in none of the Co–Co pairs at 4.09 Å, all at 4.15 Å, none at 5.74 Å and 3/4 at 5.78 Å", "energy_meV_per_magnetic_atom": -9.2}, {"order": "spins opposed in none of the Co–Co pairs at 4.09 Å, all at 4.15 Å, all at 5.74 Å and half at 5.78 Å", "energy_meV_per_magnetic_atom": -6.7}, {"order": "spins opposed in all of the Co–Co pairs at 4.09 Å, all at 4.15 Å, none at 5.74 Å and none at 5.78 Å", "energy_meV_per_magnetic_atom": -1.4}, {"order": "parallel spins", "energy_meV_per_magnetic_atom": 0}]}, "ground_state": {"method": "r²SCAN+U", "program": "dft", "energy_above_hull_meV_per_atom": 30}, "notes_on_the_results": {"notes": ["By their coarse meshes of k-points, the list's energies can be several meV off.", "The crystal's relaxation began in space group P-3m1 with 15 atoms in the primitive cell, and didn't keep that symmetry.", "Spins are parallel out to 4.07 Å, and opposed in all of the Co–Co pairs at 4.10 Å and in all at 4.14 Å. The spins form (111) layers 1.3 to 2.8 Å apart, two up and two down. The pairs that F bridges at over 140° are Co–F–Co at 4.07 Å (180°), all parallel; and Co–F–Co at 4.10 Å (180°) and 4.14 Å (180°), all opposed.", "This is the lowest state found from 13 collinear starts. The list's distances and energies, per Co, are from rougher runs with fewer k-points, on the structure relaxed from parallel spins. With the two compared states relaxed and with the full k-points, this state lies 12.5 meV per Co below parallel spins. The list leaves out further states, from −4.1 up.", "The electrons with a U may settle in several states, and this is the lowest that a search found in this cell. The orbitals with a U have less symmetry than the starting structure, and the atoms were free to follow. A run that starts from free atoms' orbitals, with high parallel spins, ends instead in another metallic state. That lies 37 meV per atom above the lowest state that a search of the orbitals finds, with both on a starting guess that a learned potential had relaxed and DFT hadn't."]}}